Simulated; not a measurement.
{"formula": "SrV2O6", "space_group": "C2/m", "property": "point defect", "of": {"defect": "Sr vacancy"}, "method": {"name": "HSE06 supercell at one k-point, with the atoms held where r²SCAN left them after a search in PBEsol, and corrected for its size", "program": "VASP 6.6.1, with our DFT code for the band gap and the permittivities, and pydefect 0.10.1 for the correction"}, "notes": ["Charges from +4 to −2 were calculated, in a supercell of 72 atoms whose images lie 9.8 Å apart. There, at one mean-value k-point, away from Γ, VASP relaxed 25 defect structures with PBEsol, and then, with r²SCAN, the best at each charge that the defect held. A relaxation stops, often at its first step in the second functional, once it is predicted to gain under 4 meV more in the first or 8 meV in the second, and that gain is counted. One that runs out of steps may have up to 50 meV left. The size correction (after Kumagai and Oba) uses a static permittivity of 9 to 32 by axis.", "Only the nearest neighbours are listed, so longer bonds may be left out.", "The remaining notes are on the crystal's structure and ground state.", "In our tests on thirteen oxides of pentavalent V, the gap in r²SCAN was from 13% narrower than the measured one to 30% wider, and more often wider."], "caution": "Some of these results are doubtful; see the notes after them.", "values": {"host_band_gap_eV": 4.0, "stable_charges": [4, 3, 2, -2], "transition_levels": [{"charges": "+4/+3", "above_valence_band_eV": 0.43, "below_conduction_band_eV": 3.57}, {"charges": "+3/+2", "above_valence_band_eV": 1.46, "below_conduction_band_eV": 2.54}, {"charges": "+2/-2", "above_valence_band_eV": 1.61, "below_conduction_band_eV": 2.39}]}, "structure": {"cell": {"a": 9.298, "b": 3.635, "c": 7.397, "beta": 109.35}, "sites": [["Sr", "2a", 0, 0, 0], ["V", "4i", 0.1858, 0, 0.6307], ["O", "4i", 0.0244, 0, 0.6794], ["O", "4i", 0.3019, 0, 0.4355], ["O", "4i", 0.3184, 0, 0.8488]], "relaxed_in": "r²SCAN", "starting_structure": "a calculated one from the Alexandria database"}, "ground_state": {"method": "r²SCAN", "program": "our DFT code", "energy_above_hull_meV_per_atom": 33, "magnetic_order": "none"}, "notes_on_the_results": {"notes": ["The perfect crystal gains by a distortion that a defect or a carrier set off in another calculation, so it is probably unstable at 0 K, and these numbers are for the undistorted form.", "VASP then ran HSE06 on eight of the defect's structures and on the perfect cell, with the atoms held. Those are the states that were stable in r²SCAN or might become so, and the hybrid hasn't tested any other charge. The valence-band top is the perfect cell's highest level, moved by r²SCAN's step from its k-point to the true top, and the gap of 4.0 eV is HSE06's by our DFT code.", "As the Fermi level rises through the gap, the defect's charge goes from +4 to +3, then +2, then −2. (+4/+3) lies 0.43 eV above the valence-band top and 3.57 eV below the conduction-band bottom. (+3/+2) lies 1.46 eV above the valence-band top and 2.54 eV below the conduction-band bottom. (+2/−2) lies 1.61 eV above the valence-band top and 2.39 eV below the conduction-band bottom. It takes more than one electron at once (negative U), and there the charge +1 lies 0.28 eV higher, 0 lies 0.27 eV higher and −1 lies 0.31 eV higher.", "Counting from the valence-band top, the study from r²SCAN's energies, in the same gap, has (+4/+3) at 0.50 eV; (+3/+2) at 1.38 eV; (+2/−2) at 1.51 eV.", "At a charge of −2, its 6 nearest O (at first 2.47 Å away) move by up to 0.2 Å outwards. At a charge of +2, one O atom nearby moves 2.6 Å, into the empty site, and then has 2 O at 1.40 to 1.45 Å. At a charge of +3, with one unpaired electron and 80% of the atoms' spin on two O, one O atom nearby moves 2.9 Å, into the empty site, and then has 2 O at 1.33 to 1.40 Å. At a charge of +4, one O atom nearby moves 2.8 Å, into the empty site, and then has 2 O at 1.26 to 1.32 Å, while 2 other O atoms move 1.5 to 1.6 Å.", "At a charge of +4, HSE06 leaves a force of 2.4 eV/Å, net of any in the perfect cell, on an atom, so that state might gain up to some tenths of an eV by relaxing.", "At a charge of 0 at least one starting structure didn't settle, or rearranged the whole cell, and is left out. At a charge of 0 or above, the vacancy's holes can bond the anions around it in many ways. So further starting structures brought those anions together, or moved one towards the empty site. The most promising new structures, if any, were also relaxed in r²SCAN, and count where it finds them clearly lower. A still lower one isn't ruled out.", "In the study in r²SCAN, the last hole at a charge of +4 is bound hardly more deeply, if at all, than one that traps itself in the perfect crystal, which gains 0.70 eV with its self-interaction avoided. So it may belong or pass to the host, and that charge may not be stable. In such a compound of V, HSE06's gap may be too wide as well as too narrow, and the levels' depths err with it.", "The remaining notes are on the crystal's structure and ground state.", "The crystal lies 33 meV per atom above another structure of this formula, a measured one (COD 1540209) in space group Pnma."], "on_the_method": {"known_error": "This sort of defect wasn't checked systematically, but donors' levels deeper than 0.1 eV were 0.3 eV from measured ones on average, and anion vacancies' 0.5 eV."}}, "run_times": {"this_property": ["Our DFT code, r²SCAN single point (9 atoms, 100 k-points): 10 s on 4 vCPUs (Intel Xeon).", "Our DFT code, HSE06 single point with band energies (9 atoms, 100 k-points, bands at 2 k-points): 44 s on 16 vCPUs (AMD EPYC).", "Our DFT code, r²SCAN single point with band energies (9 atoms, 192 k-points, bands at 4 k-points): 12 s on 4 vCPUs (Intel Xeon).", "Our DFT code, r²SCAN DFPT Γ-point phonons, permittivity and Born charges with their ground state (9 atoms, 120 k-points, further k-points of its own for the field's response): 17 s on 16 vCPUs (AMD EPYC).", "pydefect, finite-size charge corrections, 41 runs: 2 to 3 s each on 4 vCPUs, summing to 87 s.", "Its runs, timed or not, include those on the perfect crystal, and the semilocal search for the defect's structures."]}}